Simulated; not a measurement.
{"material": "amorphous Si₁O₀.₄₄N₁.₀₄ on InGaAs₂", "family": "amorphous insulators on silicon, germanium and other cubic channels", "design": {"channel": "InGaAs2", "host": "Si", "guest": null, "share": 0.5, "nitrogen": 0.7}, "what": "one periodic stack of amorphous Si₁O₀.₄₄N₁.₀₄ and InGaAs₂(001), with two interfaces", "formula": "Ga24In24As40N82O35Si73", "method": "A stack is periodic, with two abrupt interfaces on InGaAs₂(001), and has no native oxide, interlayer, hydrogen or fixed charge. Both of the channel's faces end in Ga and In. The insulator has just enough extra anions to take the electrons of the faces' cut bonds. The channel is an unstrained, ordered cell of eight atoms, and not a random alloy. The insulator was melted and quenched between the faces by the learned potential PET-MAD, with every mass set to 25 u, under restraints that keep the channel whole, its back bonds free of anions, the anions apart and the film unpolarised. Then r²SCAN relaxed it for up to about eight steps at one k-point, with the channel's inner planes held, and lined up the two sides by the potentials at their atoms. The insulator's edges are medians over 5 cells of the glass alone, which PET-MAD quenched and r²SCAN relaxed. They are from PBE0 with 1/ε∞ of exact exchange, in one snapshot of PET-MAD's zero-point and 300 K vibrations. The channel's edges are HSE06's at r²SCAN's lattice, with the valence edge raised as spin–orbit coupling raises r²SCAN's. The code is our DFT code, but for the channel's lattice and spin–orbit shift and the glass's ε∞, which are VASP's.", "check_against_measurements": {"summary": "This method failed its check, against internal photoemission from one group on 12 channels and photoemission from seven groups on silicon. Between channels, a change in the insulator's conduction edge over the channel's valence edge was 0.68 eV off (root mean square), where 0.5 was allowed and predicting no change gives 0.70. A change of insulator was 0.69 eV off for electrons, against 0.64, and 0.87 for holes, against 0.92. Without silica, both were about twice as far off as predicting no change. Against internal photoemission, the conduction edges of insulators other than silica lay 0.5 eV too low on silicon, on average, and 0.5 eV too high on germanium. Barriers for holes were 0.7 eV too high on average, and Al₂O₃'s and HfO₂'s on silicon 0.9 to 2.3 eV too high. Nine of the alloy channels weren't compared, SiGe among them. The channel's gap, which the barrier for electrons subtracts, is unchecked, as are the density, the permittivity and the bonds.", "properties": {}}, "caveats": ["The potential feels no long-range field, and it sets where the ions near the interface end up, and so the interface's dipole. Melting eight pairs again in r²SCAN moved their mean barriers by up to 0.7 eV, and the standard errors leave that out.", "A stack has a gap if r²SCAN gives it over 0.3 eV at its one k-point. The others are averaged in, and the mean is unsound if they are the majority.", "By our own rule, a cell is partly crystallised if its cations' strongest Bragg peak is over half a perfect crystal's. Glassy ones have 0.15 to 0.4 of it, and some lie between.", "The hybrid's gaps of these glasses can miss those of real films by about 2 eV either way. Silica's is 9.9 eV against a measured 8.9 (Afanas'ev and Stesmans, 2000)."], "this_stack": {"electron_barrier_ev": null, "hole_barrier_ev": null, "r2scan_gap_at_one_k_point_ev": 0.017}, "mean_of_all_stacks": {"electron_barrier_ev": null, "hole_barrier_ev": null, "percent_with_a_gap": 20.0}, "partly_crystallised": false, "strongest_bragg_peak_of_the_cations": 0.189, "mean_atom_of_the_channel_faces": {"bonds_to_insulator_anions": 1.938, "bonds_to_insulator_cations": 0.375, "bonds_along_the_face": 0.125, "share_with_under_four_bonds": 0.062}, "largest_force_left_ev_angstrom": 0.116, "quench_ps": 13.8, "structure_from_learned_potential": {"lattice_angstrom": [[11.782, 0.0, 0.0], [0.0, 11.782, 0.0], [0.0, 0.0, 33.725]], "sites_fractional": [["Ga", 0.0383, 0.0436, 0.4371], ["In", 0.2653, 0.2849, 0.4329], ["Ga", 0.9864, 0.5286, 0.4605], ["In", 0.2888, 0.7716, 0.4383], ["Ga", 0.4768, 0.0004, 0.4362], ["In", 0.7983, 0.2683, 0.4423], ["Ga", 0.5463, 0.5169, 0.4183], ["In", 0.7378, 0.727, 0.4407], ["As", 0.1039, 0.3901, 0.3956], ["As", 0.3986, 0.1485, 0.3912], ["As", 0.1258, 0.8778, 0.3957], ["As", 0.3883, 0.6257, 0.3904], ["As", 0.6524, 0.3687, 0.3866], ["As", 0.9025, 0.1365, 0.3933], ["As", 0.6153, 0.878, 0.398], ["As", 0.8992, 0.6316, 0.3987], ["Ga", 0.0148, 0.2613, 0.3486], ["In", 0.2576, 0.009, 0.3519], ["Ga", 0.0081, 0.7586, 0.3516], ["In", 0.2443, 0.4972, 0.35], ["Ga", 0.5126, 0.2591, 0.3469], ["In", 0.753, 0.0033, 0.3527], ["Ga", 0.505, 0.7554, 0.3493], ["In", 0.7698, 0.5168, 0.348], ["As", 0.1151, 0.125, 0.3057], ["As", 0.385, 0.375, 0.3057], ["As", 0.1151, 0.625, 0.3057], ["As", 0.385, 0.875, 0.3057], ["As", 0.6151, 0.125, 0.3057], ["As", 0.885, 0.375, 0.3057], ["As", 0.6151, 0.625, 0.3057], ["As", 0.885, 0.875, 0.3057], ["Ga", 0.0, 0.0, 0.262], ["In", 0.25, 0.25, 0.262], ["Ga", 0.0, 0.5, 0.262], ["In", 0.25, 0.75, 0.262], ["Ga", 0.5, 0.0, 0.262], ["In", 0.75, 0.25, 0.262], ["Ga", 0.5, 0.5, 0.262], ["In", 0.75, 0.75, 0.262], ["As", 0.1151, 0.375, 0.2183], ["As", 0.385, 0.125, 0.2183], ["As", 0.1151, 0.875, 0.2183], ["As", 0.385, 0.625, 0.2183], ["As", 0.6151, 0.375, 0.2183], ["As", 0.885, 0.125, 0.2183], ["As", 0.6151, 0.875, 0.2183], ["As", 0.885, 0.625, 0.2183], ["Ga", 0.0, 0.25, 0.1747], ["In", 0.25, 0.0, 0.1747], ["Ga", 0.0, 0.75, 0.1747], ["In", 0.25, 0.5, 0.1747], ["Ga", 0.5, 0.25, 0.1747], ["In", 0.75, 0.0, 0.1747], ["Ga", 0.5, 0.75, 0.1747], ["In", 0.75, 0.5, 0.1747], ["As", 0.1151, 0.125, 0.131], ["As", 0.385, 0.375, 0.131], ["As", 0.1151, 0.625, 0.131], ["As", 0.385, 0.875, 0.131], ["As", 0.6151, 0.125, 0.131], ["As", 0.885, 0.375, 0.131], ["As", 0.6151, 0.625, 0.131], ["As", 0.885, 0.875, 0.131], ["Ga", 0.9995, 0.0031, 0.0873], ["In", 0.2455, 0.2583, 0.0846], ["Ga", 0.0007, 0.5069, 0.0849], ["In", 0.2386, 0.7593, 0.0903], ["Ga", 0.5041, 0.9983, 0.0884], ["In", 0.7386, 0.2576, 0.085], ["Ga", 0.5024, 0.4964, 0.091], ["In", 0.7537, 0.7497, 0.0893], ["As", 0.123, 0.3913, 0.0338], ["As", 0.3821, 0.1168, 0.044], ["As", 0.1048, 0.8687, 0.0443], ["As", 0.3907, 0.6399, 0.0547], ["As", 0.5794, 0.365, 0.0444], ["As", 0.8845, 0.1279, 0.0441], ["As", 0.6458, 0.8982, 0.048], ["As", 0.888, 0.6367, 0.0416], ["Ga", 0.9594, 0.2817, 0.0015], ["In", 0.2427, 0.9914, 0.0012], ["Ga", 0.9633, 0.7884, 0.9927], ["In", 0.2971, 0.5174, 0.0009], ["Ga", 0.4747, 0.1228, 0.9798], ["In", 0.8261, 0.9654, 0.9922], ["Ga", 0.5313, 0.7564, 0.0184], ["In", 0.7193, 0.514, 0.0205], ["Si", 0.7983, 0.8658, 0.8509], ["N", 0.8178, 0.0114, 0.849], ["N", 0.1211, 0.964, 0.957], ["O", 0.4159, 0.6155, 0.6681], ["N", 0.2786, 0.885, 0.562], ["Si", 0.8165, 0.312, 0.5884], ["Si", 0.698, 0.11, 0.6703], ["N", 0.7491, 0.6928, 0.6444], ["N", 0.0321, 0.9765, 0.8171], ["N", 0.1169, 0.0592, 0.5856], ["Si", 0.1945, 0.2156, 0.5081], ["O", 0.3072, 0.2375, 0.6413], ["O", 0.6653, 0.0493, 0.6279], ["N", 0.929, 0.4152, 0.8552], ["N", 0.2846, 0.1014, 0.5235], ["Si", 0.4403, 0.9395, 0.8568], ["O", 0.7318, 0.9758, 0.5059], ["N", 0.9184, 0.2668, 0.9474], ["Si", 0.6124, 0.3261, 0.5023], ["N", 0.0731, 0.229, 0.5314], ["N", 0.3634, 0.0627, 0.8644], ["Si", 0.9484, 0.0769, 0.8384], ["O", 0.4355, 0.4441, 0.7239], ["Si", 0.0638, 0.4675, 0.8627], ["Si", 0.5939, 0.8539, 0.7968], ["N", 0.9877, 0.0628, 0.7443], ["O", 0.6627, 0.158, 0.8145], ["O", 0.0172, 0.2946, 0.6526], ["Si", 0.2596, 0.8665, 0.6579], ["Si", 0.6872, 0.2529, 0.7803], ["N", 0.9357, 0.7558, 0.7683], ["N", 0.6839, 0.4503, 0.516], ["O", 0.1161, 0.3711, 0.8954], ["Si", 0.2924, 0.1483, 0.6771], ["Si", 0.9496, 0.705, 0.9018], ["O", 0.738, 0.8413, 0.8009], ["N", 0.1618, 0.4738, 0.8247], ["O", 0.5531, 0.9453, 0.8296], ["N", 0.9384, 0.1987, 0.8106], ["O", 0.5625, 0.3674, 0.8889], ["Si", 0.5395, 0.1729, 0.7167], ["O", 0.4024, 0.5553, 0.9556], ["N", 0.1451, 0.9362, 0.508], ["N", 0.9325, 0.029, 0.5364], ["Si", 0.6695, 0.7115, 0.684], ["Si", 0.923, 0.1863, 0.7594], ["Si", 0.1995, 0.81, 0.5277], ["Si", 0.7171, 0.1189, 0.8558], ["O", 0.9883, 0.5017, 0.6347], ["Si", 0.3945, 0.7234, 0.8066], ["N", 0.6022, 0.5893, 0.7071], ["Si", 0.237, 0.3526, 0.8086], ["N", 0.3697, 0.0053, 0.9519], ["Si", 0.3489, 0.1095, 0.9142], ["Si", 0.8286, 0.4682, 0.5157], ["N", 0.9041, 0.8339, 0.508], ["O", 0.4852, 0.9654, 0.5868], ["Si", 0.3793, 0.6438, 0.535], ["O", 0.2654, 0.0224, 0.6545], ["Si", 0.8913, 0.1662, 0.9135], ["Si", 0.054, 0.8614, 0.8463], ["Si", 0.0045, 0.1385, 0.5599], ["O", 0.9856, 0.2901, 0.7374], ["N", 0.2928, 0.6707, 0.7729], ["Si", 0.7084, 0.5011, 0.8072], ["N", 0.0168, 0.1316, 0.8868], ["N", 0.9084, 0.6605, 0.5792], ["N", 0.1356, 0.8726, 0.7511], ["Si", 0.5679, 0.0749, 0.5947], ["N", 0.6979, 0.2175, 0.4912], ["Si", 0.2128, 0.0113, 0.5526], ["Si", 0.4055, 0.8523, 0.5849], ["N", 0.0043, 0.577, 0.8876], ["N", 0.7219, 0.5437, 0.8573], ["N", 0.9287, 0.8052, 0.8629], ["N", 0.7657, 0.4347, 0.9203], ["N", 0.2878, 0.324, 0.4954], ["Si", 0.2796, 0.5535, 0.8084], ["O", 0.6272, 0.1039, 0.5533], ["O", 0.8191, 0.3754, 0.9984], ["Si", 0.1209, 0.995, 0.631], ["N", 0.6265, 0.0437, 0.7082], ["Si", 0.425, 0.7536, 0.6727], ["Si", 0.1443, 0.2412, 0.8848], ["Si", 0.1748, 0.6113, 0.5108], ["N", 0.2584, 0.5873, 0.5542], ["O", 0.4516, 0.7398, 0.5597], ["N", 0.7181, 0.7938, 0.7253], ["N", 0.3596, 0.4292, 0.7993], ["O", 0.2476, 0.7651, 0.9113], ["N", 0.4749, 0.403, 0.6458], ["Si", 0.0859, 0.4175, 0.6541], ["Si", 0.9948, 0.951, 0.4984], ["Si", 0.297, 0.1275, 0.8236], ["N", 0.3947, 0.1498, 0.7144], ["N", 0.5871, 0.6051, 0.9116], ["N", 0.7409, 0.6173, 0.7774], ["Si", 0.1015, 0.9975, 0.7719], ["N", 0.4507, 0.5261, 0.5198], ["O", 0.5071, 0.1926, 0.6097], ["O", 0.5471, 0.9184, 0.7583], ["Si", 0.8081, 0.7429, 0.6044], ["N", 0.482, 0.7821, 0.9655], ["N", 0.7808, 0.8595, 0.5794], ["Si", 0.8622, 0.3047, 0.8357], ["Si", 0.2217, 0.7563, 0.7374], ["N", 0.0313, 0.0693, 0.658], ["N", 0.2059, 0.2989, 0.7647], ["N", 0.027, 0.7554, 0.9419], ["O", 0.8829, 0.3983, 0.4759], ["N", 0.6162, 0.2312, 0.6778], ["Si", 0.6439, 0.4767, 0.8961], ["N", 0.9077, 0.1983, 0.5948], ["O", 0.5405, 0.4029, 0.4664], ["N", 0.5542, 0.8084, 0.682], ["Si", 0.68, 0.091, 0.937], ["Si", 0.1199, 0.2995, 0.7252], ["Si", 0.2534, 0.0241, 0.4798], ["Si", 0.0181, 0.7979, 0.7322], ["Si", 0.9452, 0.1781, 0.6445], ["N", 0.3554, 0.8406, 0.8354], ["N", 0.4377, 0.2125, 0.9329], ["Si", 0.4884, 0.5079, 0.685], ["N", 0.137, 0.5407, 0.4712], ["N", 0.6986, 0.3244, 0.6109], ["O", 0.1083, 0.696, 0.7173], ["N", 0.3401, 0.6337, 0.8451], ["Si", 0.8002, 0.7459, 0.7648], ["N", 0.843, 0.1164, 0.6766], ["N", 0.6145, 0.1176, 0.8912], ["N", 0.8886, 0.5957, 0.5027], ["N", 0.2088, 0.1521, 0.9179], ["Si", 0.9433, 0.706, 0.53], ["Si", 0.8227, 0.9257, 0.5391], ["N", 0.3239, 0.3774, 0.5738], ["N", 0.8698, 0.4261, 0.5635], ["Si", 0.5107, 0.6408, 0.9529], ["N", 0.313, 0.8057, 0.7013], ["N", 0.2131, 0.4445, 0.6305], ["Si", 0.4774, 0.399, 0.7678], ["N", 0.1185, 0.9237, 0.8861], ["N", 0.3714, 0.8146, 0.6312], ["Si", 0.6117, 0.9007, 0.7164], ["Si", 0.9595, 0.5229, 0.5877], ["Si", 0.8607, 0.5144, 0.8885], ["Si", 0.2848, 0.1748, 0.7518], ["N", 0.2222, 0.2427, 0.8432], ["N", 0.1721, 0.1325, 0.4593], ["O", 0.1221, 0.4189, 0.7004], ["N", 0.0886, 0.7174, 0.5295], ["N", 0.3409, 0.9382, 0.4555], ["Si", 0.3402, 0.363, 0.625], ["O", 0.9507, 0.8821, 0.6992], ["O", 0.0798, 0.4861, 0.5663], ["O", 0.5985, 0.6237, 0.9924], ["Si", 0.9494, 0.0199, 0.6966], ["N", 0.5749, 0.4926, 0.7859], ["Si", 0.6038, 0.6131, 0.7589], ["N", 0.1316, 0.8585, 0.6394], ["Si", 0.565, 0.2463, 0.9126], ["O", 0.7863, 0.1979, 0.7521], ["N", 0.5617, 0.2747, 0.7563], ["N", 0.5318, 0.7216, 0.7899], ["O", 0.3813, 0.1906, 0.7924], ["N", 0.2884, 0.7178, 0.5003], ["Si", 0.5759, 0.5251, 0.4936], ["N", 0.1871, 0.1788, 0.7084], ["N", 0.223, 0.0696, 0.7836], ["O", 0.4846, 0.8932, 0.8986], ["Si", 0.6477, 0.0854, 0.5064], ["Si", 0.2132, 0.4745, 0.5805], ["O", 0.5043, 0.3026, 0.5308], ["N", 0.8106, 0.221, 0.8743], ["N", 0.6917, 0.8105, 0.8755], ["Si", 0.1139, 0.0414, 0.9141], ["Si", 0.6999, 0.6796, 0.8896], ["N", 0.6052, 0.6201, 0.4585], ["O", 0.539, 0.0567, 0.4806], ["N", 0.6672, 0.2396, 0.951], ["Si", 0.1356, 0.8409, 0.9277], ["N", 0.8183, 0.055, 0.9355], ["N", 0.591, 0.0088, 0.965], ["Si", 0.3874, 0.3795, 0.5279], ["Si", 0.7859, 0.3292, 0.9531], ["N", 0.8231, 0.6475, 0.9137], ["Si", 0.2666, 0.7496, 0.8627], ["Si", 0.4865, 0.9138, 0.9454], ["O", 0.1417, 0.7556, 0.8401], ["Si", 0.5771, 0.295, 0.6345], ["N", 0.7557, 0.3615, 0.806]]}, "structure_after_r2scan": {"lattice_angstrom": [[11.782, 0.0, 0.0], [0.0, 11.782, 0.0], [0.0, 0.0, 33.725]], "sites_fractional": [["Ga", 0.0235, 0.0349, 0.4342], ["In", 0.2609, 0.267, 0.4317], ["Ga", 0.9631, 0.5148, 0.459], ["In", 0.2753, 0.7589, 0.4372], ["Ga", 0.4662, 0.9832, 0.4352], ["In", 0.7796, 0.2587, 0.4405], ["Ga", 0.5446, 0.5173, 0.418], ["In", 0.7508, 0.7098, 0.4572], ["As", 0.1079, 0.381, 0.3939], ["As", 0.3955, 0.1367, 0.3895], ["As", 0.1172, 0.8698, 0.3944], ["As", 0.3871, 0.625, 0.3896], ["As", 0.6458, 0.3666, 0.386], ["As", 0.8924, 0.134, 0.3912], ["As", 0.6172, 0.8651, 0.4005], ["As", 0.8889, 0.6292, 0.3985], ["Ga", 0.0076, 0.2585, 0.348], ["In", 0.251, 0.002, 0.3514], ["Ga", 0.002, 0.7523, 0.3508], ["In", 0.2442, 0.4976, 0.3497], ["Ga", 0.5081, 0.2562, 0.347], ["In", 0.7451, 0.9953, 0.3533], ["Ga", 0.5063, 0.7556, 0.35], ["In", 0.7657, 0.5135, 0.3479], ["As", 0.1151, 0.125, 0.3057], ["As", 0.385, 0.375, 0.3057], ["As", 0.1151, 0.625, 0.3057], ["As", 0.385, 0.875, 0.3057], ["As", 0.6151, 0.125, 0.3057], ["As", 0.885, 0.375, 0.3057], ["As", 0.6151, 0.625, 0.3057], ["As", 0.885, 0.875, 0.3057], ["Ga", 0.0, 0.0, 0.262], ["In", 0.25, 0.25, 0.262], ["Ga", 0.0, 0.5, 0.262], ["In", 0.25, 0.75, 0.262], ["Ga", 0.5, 0.0, 0.262], ["In", 0.75, 0.25, 0.262], ["Ga", 0.5, 0.5, 0.262], ["In", 0.75, 0.75, 0.262], ["As", 0.1151, 0.375, 0.2183], ["As", 0.385, 0.125, 0.2183], ["As", 0.1151, 0.875, 0.2183], ["As", 0.385, 0.625, 0.2183], ["As", 0.6151, 0.375, 0.2183], ["As", 0.885, 0.125, 0.2183], ["As", 0.6151, 0.875, 0.2183], ["As", 0.885, 0.625, 0.2183], ["Ga", 0.0, 0.25, 0.1747], ["In", 0.25, 0.0, 0.1747], ["Ga", 0.0, 0.75, 0.1747], ["In", 0.25, 0.5, 0.1747], ["Ga", 0.5, 0.25, 0.1747], ["In", 0.75, 0.0, 0.1747], ["Ga", 0.5, 0.75, 0.1747], ["In", 0.75, 0.5, 0.1747], ["As", 0.1151, 0.125, 0.131], ["As", 0.385, 0.375, 0.131], ["As", 0.1151, 0.625, 0.131], ["As", 0.385, 0.875, 0.131], ["As", 0.6151, 0.125, 0.131], ["As", 0.885, 0.375, 0.131], ["As", 0.6151, 0.625, 0.131], ["As", 0.885, 0.875, 0.131], ["Ga", 0.9999, 0.0004, 0.0866], ["In", 0.2446, 0.2553, 0.0835], ["Ga", 0.0003, 0.5017, 0.0845], ["In", 0.2406, 0.7578, 0.0899], ["Ga", 0.5008, 0.9989, 0.0866], ["In", 0.7391, 0.2562, 0.0851], ["Ga", 0.5031, 0.495, 0.0909], ["In", 0.753, 0.7499, 0.0881], ["As", 0.1095, 0.3793, 0.0328], ["As", 0.3664, 0.1041, 0.0417], ["As", 0.0923, 0.8525, 0.044], ["As", 0.3861, 0.6305, 0.0545], ["As", 0.5736, 0.3554, 0.0454], ["As", 0.8768, 0.1179, 0.0431], ["As", 0.6363, 0.8899, 0.0444], ["As", 0.8792, 0.625, 0.0407], ["Ga", 0.9407, 0.2689, 0.9974], ["In", 0.2221, 0.9711, 0.998], ["Ga", 0.9456, 0.7724, 0.9906], ["In", 0.2825, 0.5032, 0.0032], ["Ga", 0.4499, 0.1033, 0.9763], ["In", 0.8149, 0.9541, 0.9909], ["Ga", 0.5214, 0.7435, 0.0154], ["In", 0.7098, 0.5036, 0.0169], ["Si", 0.7703, 0.8397, 0.8478], ["N", 0.7889, 0.9852, 0.8457], ["N", 0.0965, 0.9401, 0.9543], ["O", 0.3872, 0.592, 0.6641], ["N", 0.2569, 0.8714, 0.5585], ["Si", 0.7933, 0.2955, 0.5864], ["Si", 0.6707, 0.0882, 0.6677], ["N", 0.7161, 0.6753, 0.64], ["N", 0.0019, 0.95, 0.8136], ["N", 0.094, 0.0435, 0.5821], ["Si", 0.1732, 0.2007, 0.5053], ["O", 0.2823, 0.2131, 0.6371], ["O", 0.6398, 0.0286, 0.625], ["N", 0.8989, 0.3933, 0.8508], ["N", 0.2642, 0.0882, 0.5209], ["Si", 0.4115, 0.9145, 0.8541], ["O", 0.7094, 0.9619, 0.5017], ["N", 0.8925, 0.2424, 0.9443], ["Si", 0.5905, 0.3137, 0.4995], ["N", 0.0488, 0.2092, 0.5271], ["N", 0.3347, 0.038, 0.8613], ["Si", 0.9192, 0.0514, 0.8354], ["O", 0.4068, 0.4207, 0.7201], ["Si", 0.0334, 0.4423, 0.8598], ["Si", 0.564, 0.8289, 0.7941], ["N", 0.9588, 0.0375, 0.7407], ["O", 0.6347, 0.1323, 0.8115], ["O", 0.9897, 0.2734, 0.6503], ["Si", 0.2308, 0.844, 0.6537], ["Si", 0.6582, 0.2271, 0.7772], ["N", 0.9034, 0.7332, 0.7625], ["N", 0.6614, 0.4356, 0.5154], ["O", 0.0853, 0.3444, 0.8915], ["Si", 0.2658, 0.1262, 0.6735], ["Si", 0.9216, 0.6797, 0.8994], ["O", 0.7091, 0.8167, 0.7968], ["N", 0.1318, 0.4483, 0.8214], ["O", 0.5236, 0.9209, 0.8265], ["N", 0.9095, 0.1734, 0.8073], ["O", 0.5373, 0.342, 0.8851], ["Si", 0.5112, 0.1492, 0.7136], ["O", 0.3873, 0.5313, 0.9571], ["N", 0.1243, 0.9224, 0.504], ["N", 0.9111, 0.009, 0.5334], ["Si", 0.6389, 0.6878, 0.6808], ["Si", 0.8932, 0.1606, 0.7564], ["Si", 0.1762, 0.7971, 0.5249], ["Si", 0.689, 0.0932, 0.8529], ["O", 0.9631, 0.4817, 0.6333], ["Si", 0.3633, 0.6993, 0.803], ["N", 0.5733, 0.5664, 0.7038], ["Si", 0.2062, 0.3267, 0.8062], ["N", 0.3431, 0.9839, 0.949], ["Si", 0.3213, 0.0873, 0.9112], ["Si", 0.8044, 0.4549, 0.515], ["N", 0.8775, 0.8167, 0.5024], ["O", 0.4623, 0.9497, 0.5829], ["Si", 0.356, 0.6288, 0.5334], ["O", 0.2367, 0.9996, 0.6509], ["Si", 0.865, 0.1426, 0.9102], ["Si", 0.0254, 0.8367, 0.8437], ["Si", 0.9816, 0.1207, 0.5571], ["O", 0.9552, 0.2646, 0.734], ["N", 0.2613, 0.6459, 0.7688], ["Si", 0.6783, 0.4755, 0.8043], ["N", 0.9899, 0.1062, 0.8831], ["N", 0.8859, 0.6443, 0.578], ["N", 0.1047, 0.8477, 0.7462], ["Si", 0.5455, 0.0584, 0.5915], ["N", 0.6764, 0.2049, 0.4881], ["Si", 0.192, 0.9979, 0.5497], ["Si", 0.3825, 0.8373, 0.5818], ["N", 0.9766, 0.5517, 0.8856], ["N", 0.6912, 0.5197, 0.8541], ["N", 0.9003, 0.7791, 0.86], ["N", 0.7389, 0.4097, 0.9167], ["N", 0.2648, 0.3124, 0.493], ["Si", 0.247, 0.5287, 0.8043], ["O", 0.6115, 0.0877, 0.5512], ["O", 0.7997, 0.3593, 0.9943], ["Si", 0.0953, 0.9761, 0.627], ["N", 0.5978, 0.02, 0.7046], ["Si", 0.3944, 0.7297, 0.669], ["Si", 0.1152, 0.2151, 0.8814], ["Si", 0.1512, 0.5965, 0.511], ["N", 0.2361, 0.5726, 0.5534], ["O", 0.43, 0.7259, 0.5565], ["N", 0.6888, 0.7702, 0.7213], ["N", 0.3269, 0.4039, 0.794], ["O", 0.2194, 0.739, 0.9081], ["N", 0.4489, 0.3817, 0.6424], ["Si", 0.0589, 0.3957, 0.6525], ["Si", 0.9737, 0.938, 0.494], ["Si", 0.2684, 0.1008, 0.8203], ["N", 0.3664, 0.1258, 0.7108], ["N", 0.5596, 0.5805, 0.9089], ["N", 0.7107, 0.592, 0.774], ["Si", 0.0711, 0.9713, 0.7687], ["N", 0.4275, 0.5118, 0.5178], ["O", 0.4837, 0.176, 0.6053], ["O", 0.5186, 0.8932, 0.7551], ["Si", 0.7803, 0.7244, 0.6012], ["N", 0.4598, 0.7613, 0.9636], ["N", 0.7574, 0.8376, 0.5739], ["Si", 0.8331, 0.28, 0.8325], ["Si", 0.1904, 0.7303, 0.7334], ["N", 0.0038, 0.0468, 0.6542], ["N", 0.1743, 0.2713, 0.7623], ["N", 0.9996, 0.7326, 0.939], ["O", 0.8614, 0.3889, 0.4747], ["N", 0.5873, 0.2082, 0.6747], ["Si", 0.6161, 0.4522, 0.8933], ["N", 0.8838, 0.1802, 0.5914], ["O", 0.5235, 0.3955, 0.4637], ["N", 0.5236, 0.7842, 0.6793], ["Si", 0.6543, 0.067, 0.9348], ["Si", 0.0892, 0.2761, 0.7224], ["Si", 0.2372, 0.0106, 0.4773], ["Si", 0.9884, 0.7742, 0.7266], ["Si", 0.9178, 0.157, 0.6414], ["N", 0.3268, 0.8155, 0.8324], ["N", 0.4107, 0.1906, 0.9291], ["Si", 0.4604, 0.4852, 0.6816], ["N", 0.1121, 0.5262, 0.471], ["N", 0.6751, 0.3055, 0.6086], ["O", 0.0768, 0.671, 0.7123], ["N", 0.3091, 0.6079, 0.8407], ["Si", 0.7668, 0.7212, 0.7615], ["N", 0.8158, 0.094, 0.6729], ["N", 0.5887, 0.0932, 0.8888], ["N", 0.8579, 0.5877, 0.5007], ["N", 0.1807, 0.1284, 0.9148], ["Si", 0.9201, 0.6931, 0.5297], ["Si", 0.7987, 0.9109, 0.5351], ["N", 0.2995, 0.3616, 0.5713], ["N", 0.8479, 0.4111, 0.5619], ["Si", 0.4917, 0.6198, 0.9516], ["N", 0.2801, 0.7794, 0.6966], ["N", 0.1862, 0.4203, 0.6285], ["Si", 0.4479, 0.3733, 0.764], ["N", 0.0906, 0.8993, 0.8831], ["N", 0.3457, 0.7962, 0.6276], ["Si", 0.5827, 0.8777, 0.7133], ["Si", 0.9369, 0.5064, 0.5867], ["Si", 0.8326, 0.4907, 0.8854], ["Si", 0.2563, 0.1478, 0.7486], ["N", 0.1929, 0.2159, 0.8397], ["N", 0.158, 0.1201, 0.456], ["O", 0.0932, 0.3973, 0.6989], ["N", 0.0641, 0.7055, 0.5273], ["N", 0.3259, 0.926, 0.4526], ["Si", 0.3145, 0.3408, 0.6224], ["O", 0.9225, 0.8589, 0.6938], ["O", 0.0572, 0.475, 0.5644], ["O", 0.588, 0.6104, 0.9891], ["Si", 0.9216, 0.9977, 0.6928], ["N", 0.545, 0.4668, 0.7823], ["Si", 0.5722, 0.5886, 0.7561], ["N", 0.1047, 0.8376, 0.633], ["Si", 0.539, 0.2221, 0.9096], ["O", 0.7566, 0.1725, 0.7486], ["N", 0.5327, 0.2499, 0.7529], ["N", 0.5011, 0.6969, 0.7863], ["O", 0.3517, 0.164, 0.7886], ["N", 0.2638, 0.7014, 0.4984], ["Si", 0.5556, 0.5137, 0.4934], ["N", 0.1599, 0.159, 0.7044], ["N", 0.1935, 0.0429, 0.7798], ["O", 0.4558, 0.8689, 0.896], ["Si", 0.6269, 0.0734, 0.5042], ["Si", 0.1898, 0.4588, 0.5794], ["O", 0.4804, 0.2877, 0.5267], ["N", 0.7841, 0.1949, 0.8709], ["N", 0.6601, 0.7834, 0.8701], ["Si", 0.0868, 0.0168, 0.9112], ["Si", 0.6709, 0.654, 0.8859], ["N", 0.596, 0.6138, 0.4608], ["O", 0.5139, 0.0475, 0.4803], ["N", 0.6416, 0.2164, 0.9484], ["Si", 0.1092, 0.8168, 0.9247], ["N", 0.7933, 0.0311, 0.9329], ["N", 0.5631, 0.9865, 0.9621], ["Si", 0.3649, 0.3663, 0.526], ["Si", 0.7605, 0.3067, 0.9503], ["N", 0.7941, 0.6244, 0.9102], ["Si", 0.2381, 0.7241, 0.8596], ["Si", 0.4598, 0.8919, 0.9427], ["O", 0.1129, 0.7307, 0.8371], ["Si", 0.5527, 0.2755, 0.6317], ["N", 0.7258, 0.3365, 0.8026]]}, "definitions": "The barrier for holes is the channel's valence edge less the insulator's, and that for electrons is the insulator's conduction edge less the channel's. By our own rule, the glass's valence edge passes over one filled level for every 20 anions, which in oxides usually puts it 0.2 to 0.7 eV under the highest, and with nitrogen can put it further. Its conduction edge passes over up to as many empty levels that are spread over fewer than ten atoms.", "notes_on_the_results": {"why_null": "Most of this design's stacks have no gap, so charge can cross their interfaces and pin the line-up. The mean barriers are left null, as are those of each stack with no gap."}, "run_times": ["r²SCAN and HSE06 on the channel's crystal in our DFT code (8 atoms): 279 s on 16 vCPUs (AMD EPYC).", "melt, quench and vibrations of the glass with PET-MAD, 6 runs (129 atoms): 2,822 to 3,154 s each on 4 vCPUs (AMD EPYC).", "r²SCAN relaxation of the glass in our DFT code, 5 runs (129 atoms): 83 to 142 s each on 16 vCPUs (AMD EPYC, Intel Xeon).", "levels of the glass in our DFT code, once with HSE06 and twice with dielectric-dependent PBE0, 5 runs (129 atoms): 141 to 441 s each on 16 vCPUs (AMD EPYC, Intel Xeon).", "r²SCAN relaxation of the glass in our DFT code, with no result: 363 s on 16 vCPUs (Intel Xeon).", "melt and quench of the insulator on the channel with PET-MAD, 10 runs (278 atoms): 580 to 1,343 s each on 16 vCPUs (AMD EPYC, Intel Xeon).", "r²SCAN relaxation of the stack in our DFT code, 10 runs (278 atoms): 230 to 910 s each on 16 vCPUs (AMD EPYC, Intel Xeon)."]}